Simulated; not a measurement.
{"formula": "Ca3InP3", "space_group": "Pnma", "property": "point defect", "of": {"defect": "Mg on In's site"}, "method": {"name": "r²SCAN supercell at one k-point, searched from several starting structures in PBEsol, corrected for its size, and set against HSE06's band edges", "program": "VASP 6.6.1, with our DFT code for the band edges and the permittivity, and pydefect 0.10.1 for the correction", "known_error": "Twenty-four acceptors' levels were 0.26 eV from measured ones on average, and mostly too deep; formation energies were 0.5 eV off for Schottky and Frenkel pairs, nearly all in halides, and a like calculation of neutral oxygen vacancies was 0.8 eV off."}, "notes": ["Charges from +1 to −1 were calculated, in a supercell of 84 atoms whose images lie 12.1 Å apart. There, at one mean-value k-point, away from Γ, VASP relaxed eight defect structures with PBEsol, and then, with r²SCAN, the best at each charge that the defect held. A relaxation stops, often at its first step in the second functional, once it is predicted to gain under 4 meV more in the first or 8 meV in the second, and that gain is counted. One that runs out of steps may have up to 50 meV left. The size correction (after Kumagai and Oba) uses a static permittivity of 16 to 22 by axis.", "Only the nearest neighbours are listed, so longer bonds may be left out.", "The remaining notes are on the crystal's structure and ground state.", "The gap in r²SCAN is typically 20 to 30% too narrow, by our tests."], "values": {"host_band_gap_eV": 1.68, "stable_charges": [0, -1], "transition_levels": [{"charges": "0/-1", "above_valence_band_eV": 0.02, "below_conduction_band_eV": 1.66, "kind": "shallow acceptor"}], "formation_energy_with_fermi_level_at_valence_band_top_eV": {"0": 0.84, "-1": 0.86}, "formation_energy_with_fermi_level_in_mid_gap_eV": 0.02, "growth_for_these_energies": {"favours_the_defect": "most", "chemical_potentials_from_elements_at_0_K_eV": {"Mg": -1.2, "In": -0.45}, "in_equilibrium_with": ["solid Ca₁₁InP₉ (structure by analogy)", "solid CaP from the Materials Project", "solid CaMg₂P₂ (structure by analogy)"]}}, "structure": {"cell": {"a": 12.064, "b": 4.145, "c": 13.512}, "sites": [["Ca", "4c", 0.0665, 0.25, 0.1016], ["Ca", "4c", 0.2698, 0.25, 0.2896], ["Ca", "4c", 0.3471, 0.25, 0.0053], ["In", "4c", 0.0508, 0.25, 0.7], ["P", "4c", 0.0511, 0.25, 0.367], ["P", "4c", 0.1028, 0.25, 0.8865], ["P", "4c", 0.2526, 0.25, 0.6287]], "relaxed_in": "r²SCAN", "starting_structure": "a calculated one from the Materials Project"}, "ground_state": {"method": "r²SCAN", "program": "our DFT code", "energy_above_hull_meV_per_atom": 0, "magnetic_order": "none"}, "notes_on_the_results": {"notes": ["Aligned by the mean electrostatic potential, HSE06's valence-band top lies 0.25 eV below r²SCAN's, and its conduction-band bottom 0.11 eV above r²SCAN's, whose gap is 1.31 eV with the supercell's settings. Unless it is said below, a deep level stays put while those edges move, so its depth changes by that edge's shift.", "The level (0/−1) is shallow: no deeper state of its hole was found by a search that began in PBEsol, and a hydrogen-like model with a calculated band mass of 0.44 free-electron masses binds it by roughly 0.019 eV.", "At a charge of −1, it has 4 P at 2.54 to 2.62 Å, where In had 4 P at 2.57 to 2.62 Å.", "With the Fermi level less than 0.81 eV below the conduction-band bottom its energy is below zero, so it would form until it had pushed the Fermi level back."]}, "run_times": {"this_property": ["Our DFT code, r²SCAN single point (28 atoms, 20 k-points): 23 s on 4 vCPUs (Intel Xeon 6975P-C).", "Our DFT code, HSE06 single point with band energies (28 atoms, 12 k-points, bands at 1 k-point): 2.0 min on 32 vCPUs (Intel Xeon).", "Our DFT code, r²SCAN single point with band energies (28 atoms, 32 k-points, bands at 4 k-points): 13 s on 16 vCPUs (Intel Xeon).", "Our DFT code, r²SCAN DFPT Γ-point phonons, permittivity and Born charges with their ground state (28 atoms, 40 k-points, 176-point k-mesh for the density and further k-points of its own for the field's response): 7.5 min on 16 vCPUs (AMD EPYC).", "pydefect, finite-size charge corrections, 8 runs: 2 to 3 s each on 4 vCPUs (AMD EPYC), summing to 17 s.", "Its runs, timed or not, include those on the perfect crystal, and any on an element, but not those behind its hull of competing phases."]}}